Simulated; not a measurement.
{"material": "amorphous Si₅₄Y₄₀B₆ oxide", "nominal_atomic_percent": {"B": 2.17, "O": 63.9, "Si": 19.49, "Y": 14.44}, "how_its_cells_were_made": "The learned potential PET-MAD-S 1.6 cooled 6 melts of about 97 atoms (starting temperature 3800 to 4500 K) at 110 to 120 K/ps, with its pressure corrected to DFT's, to 45% of their starting temperature, and then to 300 K in a few ps. VASP, in r²SCAN+rVV10 without spin, then relaxed each glass's atoms and volume at 0 K. Springs kept the hot anions from pairing. So fast a quench leaves more disorder than a real glass has, and the composition may really crystallise or unmix.", "cell": "Number 4 of 6. One cell's values scatter about the glass's.", "atoms_in_the_cell": {"B": 2, "O": 62, "Si": 19, "Y": 14}, "structure": {"method": "A learned potential's quench, last relaxed in r²SCAN+rVV10 by our DFT code.", "cubic_cell_side_angstrom": 10.816, "positions_angstrom": {"B": [[10.34, 8.37, 7.98], [4.76, 5.13, 1.56]], "O": [[9.35, 10.73, 6.94], [4.42, 8.8, 3.66], [4.35, 0.35, 10.6], [6.42, 0.11, 4.09], [0.56, 1.12, 2.77], [8.11, 7.65, 0.19], [0.56, 6.97, 4.26], [8.37, 7.32, 4.93], [4.53, 4.2, 6.81], [2.53, 10.7, 1.48], [6.05, 4.57, 1.29], [10.28, 3.16, 8.85], [6.76, 1.61, 10.25], [1.03, 4.65, 4.9], [9.56, 2.88, 0.79], [9.33, 5.47, 1.37], [4.71, 1.81, 5.06], [2.76, 0.04, 4.03], [4.31, 4.54, 9.47], [7.74, 10.78, 1.26], [9.59, 4.78, 6.68], [7.05, 8.47, 2.98], [1.18, 4.86, 7.9], [0.41, 10.52, 5.25], [0.96, 4.41, 1.24], [9.47, 1.54, 4.73], [0.36, 8.2, 6.79], [6.45, 0.75, 6.84], [3.57, 6.58, 7.46], [4.55, 10.22, 5.92], [3.64, 5.96, 4.98], [7.4, 2.7, 2.5], [2.43, 8.73, 5.5], [3.45, 9.22, 8.68], [1.94, 8.63, 10.5], [5.48, 8.41, 0.36], [6.69, 4.06, 8.37], [9.1, 0.82, 9.85], [9.21, 7.71, 8.06], [4.56, 6.21, 2.32], [1.69, 0.24, 9.8], [2.38, 6.23, 10.43], [4.74, 1.58, 2.3], [3.69, 4.37, 1.2], [1.66, 10.4, 7.48], [7.42, 5.23, 3.57], [4.65, 2.2, 8.62], [10.62, 6.96, 10.5], [5.97, 6.35, 6.18], [5.26, 3.85, 3.6], [7.07, 9.84, 9.68], [1.3, 7.1, 1.83], [8.61, 5.42, 9.68], [0.46, 2.5, 6.74], [0.16, 9.18, 8.91], [9.62, 7.92, 2.66], [6.34, 7.37, 8.99], [8.95, 9.9, 4.25], [10.09, 3.69, 3.17], [2.67, 2.26, 0.1], [2.82, 2.99, 3.63], [0.95, 9.34, 2.95]], "Si": [[1.86, 9.57, 9.07], [6.8, 8.28, 10.27], [8.47, 8.43, 3.75], [5.09, 3.72, 8.27], [1.65, 10.77, 2.81], [7.73, 0.31, 10.49], [5.71, 0.57, 5.44], [1.2, 9.51, 6.22], [9.14, 6.4, 0.03], [3.59, 9.62, 4.74], [9.59, 0.08, 5.38], [1.29, 7.25, 0.2], [4.48, 5.76, 6.39], [10.77, 3.89, 7.45], [6.67, 4.05, 2.79], [4.36, 2.46, 3.63], [10.23, 4.09, 1.59], [0.39, 7.87, 2.96], [2.8, 0.67, 0.11]], "Y": [[2.5, 5.12, 3.03], [10.64, 0.89, 8.34], [8.32, 3.2, 9.78], [4.12, 7.27, 9.53], [9.56, 5.44, 4.48], [5.14, 0.1, 8.43], [4.9, 2.6, 0.26], [1.67, 6.3, 6.19], [5.67, 10.14, 2.2], [0.81, 2.51, 4.57], [7.75, 6.16, 7.69], [2.06, 4.17, 10.06], [9.03, 1.38, 2.56], [5.86, 6.93, 3.99]]}}, "density": {"method": "The volume that VASP's r²SCAN+rVV10 gave after the learned potential's quench.", "known_error": "It was 4% from the measured density (root mean square) in 45 oxide glasses and dense films.", "g_per_cm3": 3.66}, "thermal_conductivity": {"method": "Calculated by the harmonic theory of Allen and Feldman, in r²SCAN+rVV10 without spin, by our plane-wave PAW DFT code. That relaxed the cell's atoms again at its volume, to 0.003 eV/Å, and found its force constants by perturbation theory, at 500 eV and Γ. They were interpolated to 4×4×4 wavevectors, with the long-ranged forces of the Born charges. A mode's diffusivity sums its couplings to the others by the heat flux, and we gave that sum's delta function a Gaussian's standard deviation of 1.4 meV, which is four spacings of the lower half of the modes. The modes have Bose–Einstein statistics, and the structure is frozen at every temperature. Anharmonicity, the long free paths of sound waves, any electrons' heat and a film's interfaces are left out.", "known_error": "It usually reads low, and it failed its check on films. For about 55 bulk oxide glasses at room temperature, it gave a median 0.8 of the measured value, and 0.65 to 1.1 for eight in ten. About a quarter of those were measured as diffusivities, which we multiplied by our own heat capacities. For 19 oxide and nitride films the median was 0.8 too, but that range was 0.5 to 1.6, and it predicted the changes between one laboratory's films no better than assuming none. In–Zn and In–Ga–Zn oxides read 0.45 to 0.75, and no oxide of Hf or Zr could be checked. Other temperatures are nearly unchecked, and the cold values can be much lower still, as Si₃N₄'s was at 100 K.", "cautions": ["Some of these results are doubtful; see the notes after them."], "at_300_k_w_per_m_k": 0.738, "along_x_y_and_z_at_300_k_w_per_m_k": [0.757, 0.725, 0.732], "by_temperature_w_per_m_k": {"100 K": 0.414, "150 K": 0.546, "200 K": 0.633, "250 K": 0.693, "300 K": 0.738, "400 K": 0.798, "500 K": 0.835, "600 K": 0.859}, "notes_on_the_results": {"cautions": ["In this cell, some interpolated modes away from Γ are imaginary, and are left out."]}}, "dielectric_response": {"method": "Perturbation theory in r²SCAN+rVV10 by our DFT code, on a shifted 2×2×2 mesh, with the ions' part from the harmonic modes at Γ. One soft mode can dominate that part in a cell.", "known_error": "These weren't themselves checked against measurements. In 356 oxide cells both constants were a median 2% above those of a method in VASP, whose static constant erred by about 25% against measured oxides. That one was 1.6 to 1.8 times too high for five of nine films with much La or Zr, and only 0.4 to 0.6 of the four highest measured constants, those of Nb₂O₅, SrTa₂O₆, LaLuO₃ and a bismuth borate.", "electronic_dielectric_constant": 2.94, "static_dielectric_constant": 10.7, "mean_born_charges_e": {"B": 2.17, "O": -1.89, "Si": 3.22, "Y": 3.68}}, "run_times": ["r²SCAN+rVV10 relaxation, perturbation theory with a field and Allen–Feldman sums in our DFT code (97 atoms): 420 s on 16 vCPUs (AMD EPYC)."]}